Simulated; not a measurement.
{"formula": "PbOsO3", "space_group": "Fd-3m", "property": "dilute substitutional solute", "of": {"solute": "Al"}, "method": {"name": "r²SCAN supercell, relaxed in a fixed cell and corrected for its strain", "program": "dft", "known_error": "In pure non-magnetic metals, plain r²SCAN missed 22 measured heats of solution by 0.13 eV on average and up to 0.5, 32 changes of volume by 0.6 Å³ and up to 3.8, with transition metals' the worst, and 18 bindings with a vacancy by 0.07 eV and up to 0.2, and all three heats at saturation were 0.3 to 0.7 eV too high; no compound was checked; no magnet was checked in this functional."}, "notes": ["One atom of Al took the place of one of Os or Pb or O in an antiferromagnetic supercell of 80 atoms that repeats every 10.3 Å, and the atoms were relaxed in the fixed cell. Each of five unlike sites was calculated.", "The values leave out spin–orbit coupling.", "The remaining notes are on the crystal's structure and ground state.", "Without a U, r²SCAN can turn an insulating oxide or halide with moments into a metal.", "The magnetic orders were compared without spin–orbit coupling, which is strong on Os, and can change which is lowest.", "r²SCAN can give a metal moments that are too large, or that the real one lacks, and can choose the wrong order."], "caution": "The crystal's structure or ground state is in some doubt; see the notes after the results.", "structure": {"origin_choice": 2, "cell": {"a": 10.342}, "sites": [["Pb", "16c", 0, 0, 0], ["Os", "16d", 0.5, 0.5, 0.5], ["O", "48f", 0.4308, 0.125, 0.125]], "relaxed_in": "r²SCAN", "starting_structure": "a calculated one from the Materials Project"}, "values": {"replaces": "Os", "heat_of_solution_from_its_element_eV": -5.81, "chemical_potential_of_the_replaced_atom_for_that_heat_from_its_element_eV": 0.0, "heat_of_solution_at_saturation_eV": -0.13, "change_of_volume_Å3_per_solute_atom": -3.9}, "ground_state": {"method": "r²SCAN", "program": "dft", "energy_above_hull_meV_per_atom": 71, "magnetic_order": "antiferromagnetic"}, "notes_on_the_results": {"notes": ["Its heat of solution on Os is −5.81 eV, counted from fcc Al (space group Fm-3m), so dissolving it gives off heat. By these energies the host lies above a mixture of other phases, and so can't grow in equilibrium. The conditions that those would set stand in for its growth, with a chemical potential, counted from the element at 0 K, of 0.00 eV for Os. The heat would be −0.89 eV on Pb, 2.85 eV on O, 3.62 eV on O and 3.91 eV on O. At saturation the heat on Os is −0.13 eV, with chemical potentials, counted from the elements at 0 K, of −5.68 eV for Al and 0.00 eV for Os, in equilibrium with elemental Os, solid Pb₁₄Os₁₀O₃₉ (structure by analogy), solid Pb₃Os₃O₁₀ (structure by analogy) and solid Al₂O₃ from the Materials Project. That heat depends on how stable solid Pb₁₄Os₁₀O₃₉ and solid Pb₃Os₃O₁₀ really are, for which only a predicted structure was used. With little or no cost even then, it may dissolve far beyond the dilute limit, or form a compound that isn't listed. The host lies 71 meV per atom above its competing phases of other formulas, and is taken as level with them for the chemical potentials, which is a convention: setting them by the host and some of those phases could move a heat by many times that much.", "With the Al on Os, relaxing moves the nearest atoms: 6 O by 0.03 Å inwards on average. The Al stays on the site, and as nearest neighbours has 6 O at 1.93 Å. By the cell's stress and the host's bulk modulus, each atom of Al would shrink the crystal by 3.9 Å³, or 28% of a mean atom's volume. The Al itself has next to no moment. The cell has a net moment of 2.69 μB.", "On Pb the Al would change the volume by −3.9 Å³, ends 0.78 Å off the site, and has 3 O at 1.82 to 1.96 Å. On O it would change the volume by +9.2 Å³, ends 2.55 Å off the site, and has 3 O at 1.84 Å. On O it would change the volume by +6.1 Å³, ends 1.24 Å off the site, and has 1 O at 1.87 Å. On O it would change the volume by +7.0 Å³, ends 0.94 Å off the site, and has 2 Os at 2.49 Å, 2 Pb at 2.64 Å and 4 O at 2.75 to 2.80 Å.", "No site between the atoms was calculated. Each cell was relaxed again after the Al had been pushed 0.3 Å off its place, so that no symmetry could hold it. That lowered the cell's energy by 0.08 eV for the lone Al on Pb, 0.91 eV for the lone Al on O and 0.21 eV for the lone Al on O, and the results above are for those forms. A lower form may still have been missed. Zero-point motion and the entropy of vibrations are left out.", "The remaining notes are on the crystal's structure and ground state.", "In its magnetic order, a distortion shifts atoms by up to 0.06 Å, which is averaged out in the structure that is given."]}, "run_times": {"this_property": ["Choice of a supercell: 3 s on 16 vCPUs (Intel Xeon).", "r²SCAN single point, 11 runs (spin-polarised): from 40 s (40 atoms, 256 k-points) to 17 min (80 atoms, 128 k-points) on 16 vCPUs, summing to 1.8 h.", "r²SCAN relaxation in a fixed cell, 18 runs (80 atoms, 3×3×3 k-mesh, spin-polarised): from 3.5 min (7 steps) to 17 min (10 steps) on 16 vCPUs (Intel Xeon), summing to 2.3 h.", "Together these used 66 vCPU-hours.", "Its runs, timed or not, include those on the perfect crystal, but not any shared ones behind its elements' energies and its competing phases."]}}